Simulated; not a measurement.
{"formula": "SrTa4S8", "space_group": "C2/m", "property": "magnetic ground state among collinear orders", "method": {"name": "r²SCAN", "program": "dft", "known_error": "On insulators without a U in our tests, it told rightly whether a magnet has a net moment or is an antiferromagnet in 124 of 135, missed measured ordered moments by 0.4 μB on average, and gave an order to 9 of 22 that really have none. Its competing phases and elements may have used any of our builds. Put on one zero, their energies agreed within 0.13 meV per atom in nine of ten, but about one magnetic run in fifty ended in another state."}, "notes": ["The moments are spins alone, and a site's is that within a sphere whose radius is about 0.4 of its atom's shortest bond.", "A label such as Ta1 counts that element's sites, in the structure's order.", "The values with spin–orbit coupling rest on a further run, with no atom moved and the spins started along c. All the others leave it out."], "caution": "Some of these results are doubtful; see the notes after them.", "values": {"magnetic_order": "antiferromagnetic", "kind_of_order_is_decided_in_this_method": true, "net_moment_μB_per_formula_unit": 0.0, "site_moments_μB": {"Ta1": [0.23, -0.23]}, "with_spin_orbit": {"sizes_of_spin_moments_μB": {"Ta": {"from": 0.01, "to": 0.22}}}, "without_it_on_the_same_k_points": {"sizes_of_spin_moments_μB": {"Ta": {"from": 0.0, "to": 0.23}}}, "list_of_orders": [{"order": "the ground state's order (spins opposed in all of the Ta1–Ta1 pairs at 2.87 Å and all at 4.04 Å)", "energy_meV_per_magnetic_atom": -19.6}, {"order": "spins opposed in all of the Ta1–Ta1 pairs at 2.87 Å and none at 4.04 Å", "energy_meV_per_magnetic_atom": -16.0}, {"order": "no moments", "energy_meV_per_magnetic_atom": 0}]}, "structure": {"cell": {"a": 11.838, "b": 6.907, "c": 9.048, "beta": 126.44}, "sites": [["Sr", "2a", 0, 0, 0], ["Ta", "4h", 0, 0.2929, 0.5], ["Ta", "4i", 0.2765, 0, 0.5081], ["S", "4i", 0.0082, 0, 0.3298], ["S", "4i", 0.4713, 0, 0.2574], ["S", "8j", 0.2393, 0.2535, 0.2949]], "relaxed_in": "r²SCAN", "starting_structure": "a calculated one from the Alexandria database"}, "ground_state": {"method": "r²SCAN", "program": "dft", "energy_above_hull_meV_per_atom": 88}, "notes_on_the_results": {"notes": ["By their coarse meshes of k-points, the list's energies can be several meV off.", "In a separate calculation of its elastic constants at 0 K, a strain lowered the structure's energy, so it came out mechanically unstable. These values are for it undistorted.", "Another structure of this formula, one built by analogy with a form of AgTa₄S₈, in space group P-1, lies 49 meV per atom below the crystal.", "Spins are opposed in all of the Ta1–Ta1 pairs at 2.86 Å and in all at 4.05 Å. The spins form alternating (110) layers, 2.3 to 3.3 Å apart.", "This is the lowest state found from ten collinear starts. The list's distances and energies, per magnetic atom, are from rougher runs with fewer k-points, on the structure relaxed from parallel spins. With the two compared states relaxed and with the full k-points, this state lies 24 meV per magnetic atom below the state without moments. The atoms that count as magnetic here are half of the Ta.", "In r²SCAN, a gap as narrow as this crystal's is often half the real one, or less."]}}